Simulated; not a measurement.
{"formula": "K2ZrTeO6", "space_group": "Fm-3m", "property": "refractive index and optical absorption", "method": {"name": "r²SCAN by independent particles, moved to HSE06's gap, without excitons, local fields, phonons or spin–orbit coupling", "program": "dft", "known_error": "In our tests on 54 crystals with direct gaps over 1.2 eV, it missed the refractive index measured below the gap by 3% on average, while Abbe numbers were about a quarter too high, and absorption near the edge was often only half the measured."}, "notes": ["If p, d or f levels of Te form a band edge, spin–orbit coupling mixes them, which can brighten a weak or forbidden transition, though not one that parity forbids.", "The remaining notes are on the crystal's structure and ground state.", "The gap in r²SCAN is typically 20 to 30% too narrow, by our tests."], "structure": {"cell": {"a": 8.041}, "sites": [["K", "8c", 0.25, 0.25, 0.25], ["Zr", "4a", 0, 0, 0], ["Te", "4b", 0.5, 0.5, 0.5], ["O", "24e", 0.2603, 0, 0]], "relaxed_in": "r²SCAN", "starting_structure": "a calculated one from the Open Quantum Materials Database"}, "values": {"refractive_index_at_long_wavelengths": 1.91, "electronic_permittivity": 3.65, "refractive_index_at_589_nm": 1.94, "abbe_number": 39, "onset_of_direct_absorption_at_1_per_μm_eV": 5.39, "onset_above_band_gap_eV": 1.24, "onset_of_direct_absorption_at_10_per_μm_eV": 5.9, "direct_absorption_at_589_nm_per_μm": 0, "efficiency_of_an_ideal_solar_cell_0.5_μm_thick_by_direct_absorption_percent": 0.0}, "ground_state": {"method": "r²SCAN", "program": "dft", "energy_above_hull_meV_per_atom": 0, "magnetic_order": "none"}, "notes_on_the_results": {"notes": ["Every transition is moved up by 1.10 eV, which makes the least direct gap 4.19 eV, as in HSE06. The band gap in HSE06 is 4.15 eV, and without phonons nothing is absorbed between the two.", "The transition across r²SCAN's least direct gap, at X, is forbidden or nearly so: its Kane energy 2|p|²/m is under 0.01 eV. The first transition at that point whose mean Kane energy is 1 eV or more lies 1.20 eV higher.", "Direct absorption that is under 1 per μm, but can still matter in a thick piece, begins at the least direct gap of 4.19 eV.", "Up to 11 eV, the mean ε₂, smoothed by 0.1 eV, has peaks of 5.4 at 6.7 eV and 6.8 at 7.4 eV.", "The onsets share the error of HSE06's gap. In our tests on crystals other than halides to which it gave 4 to 6 eV, HSE06 missed 14 measured band gaps by 0.4 eV on average, nearly always too narrow, and 28 edges of absorption by as much, either way."]}, "run_times": {"this_property": ["HSE06 single point (10 atoms, 4×4×4 k-mesh): 13 s on 16 vCPUs (Intel Xeon).", "r²SCAN single point with independent-particle optics (10 atoms, 5×5×5 k-mesh, 76 bands, k·p interpolation between the k-points): 22 s on 4 vCPUs (Intel Xeon).", "r²SCAN single point with independent-particle optics (10 atoms, 5×5×5 k-mesh, 1 k-point for the optics, 21 empty bands): 6 s on 4 vCPUs (Intel Xeon).", "Together these used 5.3 vCPU-minutes."]}}